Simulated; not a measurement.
{"series": "Substitutes for Ga, and its vacancy, at the threading screw (c-type) dislocation in GaN", "what_changes": "the defect", "about": "These values are gathered from the members' own records, and the series may have further members that aren't given here. A pair of members is compared in the methods that have both. The methods disagree on it if two put it in opposite orders, each by more than any stated margin, and it's otherwise too close to tell if one is within that margin. Signs are counted likewise. A percentage is null where the mean size is within the margin. Agreement between methods doesn't show that they're right.", "quantities": [{"quantity": "the binding energy at the best place found, with the Fermi level at mid-gap unless a note says otherwise, in eV (positive for attraction)", "methods_and_checks": ["Plane-wave PAW DFT, on periodic arrays of dislocations 1 to 4 nm apart. r²SCAN relaxed the structures, and the other methods are single points. This kind of calculation missed its small check against measurements. In Si, r²SCAN binds neutral O 44% and neutral B 90% more strongly than measured, and neutral Au 53% more weakly, though measurements average over sites. A weaker check of sites, mostly against images of nitride alloys, passed with 9 of 10: in eight cases in GaN, AlN and diamond (four from one experiment) r²SCAN puts the solute on the observed side of the core, as its size alone would, and in GaN it picks the dislocation that gathers more Al, but not the one that gathers more Mg. Binding energies in other hosts, and the charge levels, are unchecked."], "members": [{"member": "vacancy", "note": "Its charge is +1 at the core and −1 in the perfect crystal.", "r²SCAN": 6.14, "HSE06": 6.86, "dielectric-dependent r²SCAN hybrid": 6.44}, {"member": "Li", "note": "Its charge is +1 at the core and −2 in the perfect crystal.", "r²SCAN": 3.17, "HSE06": 3.71, "dielectric-dependent r²SCAN hybrid": 3.63}, {"member": "Be", "note": "Its charge is +1 at the core and −1 in the perfect crystal. Its record lists doubts.", "r²SCAN": 1.54, "HSE06": 1.98, "dielectric-dependent r²SCAN hybrid": 1.91}, {"member": "B", "note": "Its charge is +2 at the core and 0 in the perfect crystal. Its record lists doubts.", "r²SCAN": 2.17, "HSE06": 2.58, "dielectric-dependent r²SCAN hybrid": 2.66}, {"member": "Na", "note": "Its charge is +1 at the core and −2 in the perfect crystal.", "r²SCAN": 2.96, "HSE06": 3.43, "dielectric-dependent r²SCAN hybrid": 3.36}, {"member": "Mg", "note": "Its charge is +1 at the core and −1 in the perfect crystal.", "r²SCAN": 0.67, "HSE06": 0.92, "dielectric-dependent r²SCAN hybrid": 0.85}, {"member": "Al", "r²SCAN": 0.08, "HSE06": 0.09, "dielectric-dependent r²SCAN hybrid": 0.09}, {"member": "Si", "note": "Its charge is +1 at the core and +1 in the perfect crystal.", "r²SCAN": 0.47, "HSE06": 0.48, "dielectric-dependent r²SCAN hybrid": 0.48}, {"member": "Ca", "note": "Its charge is 0 at the core and −1 in the perfect crystal.", "r²SCAN": 1.88, "HSE06": 1.94, "dielectric-dependent r²SCAN hybrid": 1.99}, {"member": "Sc", "r²SCAN": 0.91, "HSE06": 0.89, "dielectric-dependent r²SCAN hybrid": 0.92}, {"member": "Ti", "note": "Its charge is +1 at the core and +1 in the perfect crystal.", "r²SCAN": 0.95, "HSE06": 0.96, "dielectric-dependent r²SCAN hybrid": 1.0}, {"member": "Cr", "note": "Its charge is +1 at the core and +1 in the perfect crystal.", "r²SCAN": 1.08, "HSE06": 1.16, "dielectric-dependent r²SCAN hybrid": 1.12}, {"member": "Mn", "note": "Its charge is +1 at the core and 0 in the perfect crystal.", "r²SCAN": 1.93, "HSE06": 1.76, "dielectric-dependent r²SCAN hybrid": 1.69}, {"member": "Fe", "note": "Its charge is +1 at the core and 0 in the perfect crystal. Its record lists doubts.", "r²SCAN": 1.14, "HSE06": 1.06, "dielectric-dependent r²SCAN hybrid": 0.94}, {"member": "Co", "note": "Its charge is 0 at the core and −1 in the perfect crystal.", "r²SCAN": 2.09, "HSE06": 1.81, "dielectric-dependent r²SCAN hybrid": 1.67}, {"member": "Ni", "r²SCAN": 2.51, "HSE06": 2.45, "dielectric-dependent r²SCAN hybrid": 2.28}, {"member": "Cu", "note": "Its charge is +1 at the core and −1 in the perfect crystal.", "r²SCAN": 3.3, "HSE06": 3.35, "dielectric-dependent r²SCAN hybrid": 3.23}, {"member": "Zn", "note": "Its charge is +1 at the core and −1 in the perfect crystal.", "r²SCAN": 1.06, "HSE06": 1.17, "dielectric-dependent r²SCAN hybrid": 1.06}, {"member": "Ge", "note": "Its charge is +1 at the core and +1 in the perfect crystal.", "r²SCAN": 0.79, "HSE06": 0.8, "dielectric-dependent r²SCAN hybrid": 0.88}, {"member": "Y", "r²SCAN": 1.56, "HSE06": 1.54, "dielectric-dependent r²SCAN hybrid": 1.61}, {"member": "Cd", "note": "Its charge is 0 at the core and −1 in the perfect crystal.", "r²SCAN": 1.39, "HSE06": 1.36, "dielectric-dependent r²SCAN hybrid": 1.41}, {"member": "In", "r²SCAN": 0.68, "HSE06": 0.65, "dielectric-dependent r²SCAN hybrid": 0.68}, {"member": "Sn", "note": "Its charge is +1 at the core and +1 in the perfect crystal.", "r²SCAN": 0.6, "HSE06": 0.5, "dielectric-dependent r²SCAN hybrid": 0.5}], "agreement": {"margin": 0.03, "all methods": {"on_each_member's_sign": {"agree": 23, "disagree": 0}, "on_each_pair's_order": {"agree": 234, "disagree": 12, "too_close_to_tell": 7}}, "HSE06 against r²SCAN": {"on_each_member's_sign": {"agree": 23, "disagree": 0}, "on_each_pair's_order": {"agree": 237, "disagree": 11, "too_close_to_tell": 5}, "mean_difference": 0.103, "mean_absolute_difference_as_percent_of_the_mean_size": 10.1, "mean_absolute_difference_in_changes_between_members_as_percent_of_their_mean_size": 19.7}, "dielectric-dependent r²SCAN hybrid against r²SCAN": {"on_each_member's_sign": {"agree": 23, "disagree": 0}, "on_each_pair's_order": {"agree": 236, "disagree": 10, "too_close_to_tell": 7}, "mean_difference": 0.0578, "mean_absolute_difference_as_percent_of_the_mean_size": 9.9, "mean_absolute_difference_in_changes_between_members_as_percent_of_their_mean_size": 19.1}}}]}